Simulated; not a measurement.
{"formula": "Cu2MgSiS4", "space_group": "I-42m", "property": "electronic permittivity and Born charges", "method": {"name": "HSE06 perturbation theory, with the ions held, on the structure from r²SCAN", "program": "dft", "known_error": "In our tests of HSE06 on 19 crystals without moments, the electronic permittivity was typically 2% from the measured one, and at worst 35% too low."}, "notes": ["Those differ slightly, which adds to the error of any difference between the runs, and can by itself fail a check.", "The indices and the reflectance, at normal incidence, hold well below the gap and above the vibrations, and the polarisability is by Clausius and Mossotti's relation. A single permittivity is a mean over directions, and the single index and the reflectance follow from the mean electronic permittivity. The principal indices are listed lowest first, and the birefringence is their spread.", "Tensors have x along a and y in the plane of a and b, and a Born tensor is that of the atom at its site's listed position, with a row for each direction of the field.", "The structure's stability wasn't tested in HSE06.", "The remaining notes are on the crystal's structure and ground state.", "r²SCAN puts Cu's and Ag's filled d levels too high, so such a compound's gap is typically 0.6 to 1.1 eV too narrow, and can close."], "structure": {"cell": {"a": 5.391, "c": 10.228}, "sites": [["Cu", "4d", 0, 0.5, 0.25], ["Mg", "2a", 0, 0, 0], ["Si", "2b", 0, 0, 0.5], ["S", "8i", 0.2249, 0.2249, 0.3742]], "relaxed_in": "r²SCAN", "starting_structure": "a calculated one from the Open Quantum Materials Database"}, "values": {"electronic_permittivity": 5.46, "refractive_index": 2.34, "principal_refractive_indices": [2.316, 2.316, 2.381], "birefringence": 0.065, "reflectance_below_the_gap": 0.161, "electronic_polarisability_Å3_per_formula_unit": 21.2, "electronic_permittivity_tensor": [[5.36, 0, 0], [0, 5.36, 0], [0, 0, 5.67]], "born_charges_e": [{"site": "Cu", "mean": 0.69, "tensor": [[0.7, -0.04, 0], [0.04, 0.7, 0], [0, 0, 0.67]]}, {"site": "Mg", "mean": 2.18, "tensor": [[2.36, 0, 0], [0, 2.36, 0], [0, 0, 1.82]]}, {"site": "Si", "mean": 2.92, "tensor": [[2.7, 0, 0], [0, 2.7, 0], [0, 0, 3.37]]}, {"site": "S", "mean": -1.62, "tensor": [[-1.61, -0.5, 0.19], [-0.5, -1.61, 0.19], [0.32, 0.32, -1.63]]}]}, "ground_state": {"method": "r²SCAN", "program": "dft", "energy_above_hull_meV_per_atom": 3, "magnetic_order": "none"}, "notes_on_the_results": {"notes": ["The field's first k-mesh was too coarse, so HSE06's response is from a finer one."]}, "run_times": {"this_property": ["HSE06 single point (8 atoms, 32 k-points): 13 s on 16 vCPUs (AMD EPYC).", "HSE06 DFPT permittivity and Born charges with their ground state (8 atoms, 32 k-points): 4.4 min on 16 vCPUs (AMD EPYC).", "HSE06 DFPT permittivity and Born charges with their ground state (8 atoms, 147 k-points): 22 min on 32 vCPUs (AMD EPYC).", "r²SCAN DFPT permittivity and Born charges with their ground state (8 atoms, 32 k-points): 45 s on 4 vCPUs (AMD EPYC).", "r²SCAN DFPT permittivity and Born charges with their ground state (8 atoms, 5×5×5 k-mesh, further k-points of its own for the field's response): 10 s on 16 vCPUs (AMD EPYC).", "Together these used 13 vCPU-hours."]}}